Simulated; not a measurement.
{"formula": "NaPaP2", "space_group": "R-3m", "property": "band gap", "method": {"name": "HSE06, without phonons or spin–orbit coupling, but for the values that name the coupling", "program": "dft", "known_error": "In our three tests on gaps that end in an empty f level, HSE06 without spin–orbit coupling lay 0 to 1.1 eV above the measured optical gap."}, "notes": ["HSE06's band edges were sought on its k-mesh, at points where the ground state's bands lie at or near their edges, and where its own levels pointed to a narrower gap. So a place that symmetry doesn't fix is usually taken from those bands, and is only rough.", "The change that spin–orbit coupling makes to the gap is from HSE06 made self-consistent with it.", "Coordinates of k are in the reciprocal axes of the conventional cell.", "The remaining notes are on the crystal's structure and ground state.", "Few compounds of Pa have been made, so a missing competing phase is likelier than usual."], "structure": {"cell": {"a": 4.13, "c": 19.763}, "sites": [["Na", "3a", 0, 0, 0], ["Pa", "3b", 0, 0, 0.5], ["P", "6c", 0, 0, 0.2367]], "relaxed_in": "r²SCAN", "starting_structure": "a calculated one from the Alexandria database"}, "values": {"band_gap_eV": 1.93, "gap_type": "indirect", "valence_top_at": "near k = (0.14, 0.14, 0)", "conduction_bottom_at": "near k = (0.01, 0.24, 1.36)", "least_direct_gap_eV": 2.05, "least_direct_gap_at": "near k = (0.01, 0.29, 0.94)", "band_gap_with_spin_orbit_eV": 1.91, "least_direct_gap_with_spin_orbit_eV": 1.97}, "ground_state": {"method": "r²SCAN", "program": "dft", "energy_above_hull_meV_per_atom": 0, "band_gap_eV": 1.35, "band_gap_with_spin_orbit_eV": 1.25, "magnetic_order": "none"}, "run_times": {"this_property": ["HSE06 single point with band energies, 2 runs (4 atoms): 12 s (32 k-points, bands at 4 k-points) and 50 s (196 k-points, bands at 10 k-points) on 16 vCPUs.", "HSE06+SOC single point with band energies (4 atoms, 32 k-points, bands at 4 k-points): 39 s on 16 vCPUs (Intel Xeon).", "Together these used 27 vCPU-minutes."]}}